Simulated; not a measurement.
{"formula": "CoSe", "space_group": "Pmmn", "property": "plasma frequency and Fermi velocity", "method": {"name": "r²SCAN+rVV10", "program": "The DFT code and BoltzTraP2 26.3.1", "known_error": "In our tests on 28 metals, its plasma frequencies missed the measured ones by 13% in the median and were mostly too high, most of all in the magnets Fe and FeSn, at 1.7 and 2.6 times the measured."}, "notes": ["BoltzTraP2 interpolated the bands from 727 irreducible k-points. The sums over the Fermi surface are at 300 K, without spin–orbit coupling, averaged over magnetic domains. The plasma frequency is Drude's, unscreened. All electrons are taken to have one mean free path λ, which isn't calculated. Correlations that make electrons heavier are left out.", "These are the figures of the magnetic order that is given, and can change much with that order.", "The remaining notes are on the crystal's structure and ground state.", "Without a U, r²SCAN+rVV10 can turn an insulating sulfide or selenide with moments into a metal, as r²SCAN did GaV₄S₈ in our tests, though most such metals had no gap in HSE06 either.", "r²SCAN+rVV10 can give a metal moments that are too large, or that the real one lacks, and can choose the wrong order.", "r²SCAN puts the magnetic metals Cr, Fe and Co too low in energy beside many of their compounds, so this crystal's energy above the hull may be too high."], "caution": "The crystal's structure or ground state is in some doubt; see the notes after the results.", "values": {"plasma_frequency_eV": 1.6, "rms_fermi_velocity_1e5_m_per_s": 2.1, "resistivity_times_mean_free_path_1e-16_ohm_m2": 42.6, "lowest_plasma_frequency_eV": 1.19, "highest_plasma_frequency_eV": 2.03, "resistivity_times_mean_free_path_along_best_axis_1e-16_ohm_m2": 27.8, "resistivity_times_mean_free_path_along_worst_axis_1e-16_ohm_m2": 79.1}, "structure": {"origin_choice": 2, "cell": {"a": 3.663, "b": 3.839, "c": 5.425}, "sites": [["Co", "2a", 0.25, 0.25, 0.0166], ["Se", "2b", 0.25, 0.75, 0.2646]], "relaxed_in": "r²SCAN+rVV10", "starting_structure": "a calculated one from the Alexandria database"}, "ground_state": {"method": "r²SCAN+rVV10", "program": "dft", "energy_above_hull_meV_per_atom": 101, "magnetic_order": "antiferromagnetic"}, "notes_on_the_results": {"notes": ["The plasma frequency is 2.03 eV along b, 1.46 along a and 1.19 along c, with a root mean square of 1.60. On their own k-mesh, these sums have 0.42 states per eV and atom at the Fermi level.", "The resistivity times λ is 27.8 × 10⁻¹⁶ Ω m² along b, 45.8 along a and 79.1 along c, with a harmonic mean of 42.6.", "The remaining notes are on the crystal's structure and ground state.", "The crystal's relaxation began in space group P2_1/m with 4 atoms in the primitive cell, and ended within 0.03 Å of the higher symmetry of space group Pmmn.", "Another structure of this formula, one built by analogy with a form of MnSe, in space group F-43m, lies 69 meV per atom below the crystal.", "Another structure of this formula, one from the Materials Project in space group P6_3/mmc, lies 35 meV per atom below the crystal.", "In its magnetic order, a distortion strains the crystal by up to 1.0%, which is averaged out in the structure that is given."]}, "run_times": {"this_property": ["r²SCAN+rVV10 single point with band energies, 3 runs (8 atoms, 640 k-points, spin-polarised): from 36 s (bands at 727 k-points) to 60 s (bands at 284 k-points) on 16 vCPUs, summing to 2.2 min.", "BoltzTraP2, band interpolation and Boltzmann transport, 2 runs (8 atoms, 8 bands): 4 s (284 irreducible k-points) and 6 s (727 irreducible k-points) on 4 vCPUs (AMD EPYC).", "Together these used 36 vCPU-minutes."]}}